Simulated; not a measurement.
{"formula": "MnPdPt2", "space_group": "I4/mmm", "property": "orbital make-up of the electronic states", "method": {"name": "r²SCAN, with Löwdin's projections of the states", "program": "our DFT code", "known_error": "In our tests on 61 crystals, our DFT code and VASP agreed within 0.05 eV on a centre and 1 point on a share nine times in ten, but another choice of orbitals often changes a share by 10 to 60% of itself, and typically moves a centre by 0.1 eV, or by 0.3 for an early metal's d and 0.7 for a metal's p."}, "notes": ["Our DFT code projects the states on free atoms' orbitals, made orthogonal by Löwdin's method, and our own script averages over energy, so counts and shares are approximate.", "A shell's centre is the mean energy of the middle 80% of its filled states, over all its element's atoms, and its marks are the means around their 10% and 90% points. Its count includes its share of the bonds, so a formally empty shell has one too.", "Energies are from the Fermi level, and states are counted down to −12 eV. A shell may have gaps between its marks, so its centre is a mean and needn't be a level. Weight in a distant band can pull a mark far out, and the centre too.", "Densities of states are of both spins, and are converged to about 5%, except beside narrow peaks and in dips. Those at the Fermi level are averaged over about 0.1 eV, so beside a steep edge they take in its tail.", "The rest of the states lies in shells that aren't named, such as most elements' outer s, or in no orbital, as between the atoms. Most metals' empty p shells aren't projected on, so their neighbours' counts and shares take in part of that weight.", "These states are calculated without spin–orbit coupling, which would split Pt 5d.", "The remaining notes are on the crystal's structure and ground state.", "r²SCAN can give a metal moments that are too large, or that the real one lacks, and can choose the wrong order."], "caution": "The crystal's structure or ground state is in some doubt; see the notes after the results.", "structure": {"cell": {"a": 3.895, "c": 7.882}, "sites": [["Mn", "2a", 0, 0, 0], ["Pd", "2b", 0, 0, 0.5], ["Pt", "4d", 0, 0.5, 0.25]], "relaxed_in": "r²SCAN", "starting_structure": "a calculated one from the Alexandria database"}, "values": {"filled_shells": {"Mn 3d": {"electrons_per_atom": 5.4, "centre_eV": -3.01, "lower_mark_eV": -5.1, "upper_mark_eV": -1.2}, "Pd 4d": {"electrons_per_atom": 9.3, "centre_eV": -2.95, "lower_mark_eV": -5.3, "upper_mark_eV": -0.7}, "Pt 5d": {"electrons_per_atom": 9.1, "centre_eV": -3.16, "lower_mark_eV": -5.5, "upper_mark_eV": -0.7}}, "states_at_the_fermi_level_per_eV_per_atom": 1.1, "mean_states_per_eV_per_atom_in_ranges_from_the_fermi_level": {"−1.5 to 0 eV": 1.16, "−0.3 to 0 eV": 1.2, "0 to 0.3 eV": 0.68, "0 to 1.5 eV": 0.37}, "shares_at_the_fermi_level_percent": {"Pt 5d": 49, "Pd 4d": 29, "Mn 3d": 8, "the rest": 14}, "states_at_the_fermi_level_per_eV_per_atom_of_its_element": {"Mn 3d": 0.36, "Pd 4d": 1.28, "Pt 5d": 1.08}}, "ground_state": {"method": "r²SCAN", "program": "our DFT code", "energy_above_hull_meV_per_atom": 33, "magnetic_order": "antiferromagnetic"}, "notes_on_the_results": {"notes": ["Within 1.5 eV of the Fermi level the density of states, per eV and atom and averaged over about 0.1 eV, is highest (1.57) at the lower end of that range. Within 1.5 eV of the Fermi level it is lowest (0.16) at +1.00 eV.", "The remaining notes are on the crystal's structure and ground state.", "Another structure of this formula, one from Alexandria in space group P4/mmm, lies 33 meV per atom below the crystal."]}, "run_times": {"this_property": ["Our DFT code, r²SCAN single point with density of states (8 atoms, 405 k-points, 2,601-point k-mesh for the density of states, spin-polarised): 16 s on 16 vCPUs (Intel Xeon)."]}}